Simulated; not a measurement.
{"formula": "FrSH", "space_group": "I4/m", "property": "relaxed structure and formation energy", "method": {"name": "r²SCAN+rVV10", "program": "dft", "known_error": "On compounds with a large volume per atom in our tests, it missed measured formation enthalpies by 0.06 eV per atom and volumes by 1.7% on average."}, "notes": ["A learned potential took the relaxation's first steps, and DFT finished it. No distortion of lower symmetry was looked for, except any that an order of spins or orbitals brings, so the crystal may be unstable against one.", "The values with spin–orbit coupling rest on a further run, with no atom moved. All the others leave it out.", "The hull is built from a list of measured and predicted phases of these elements, in the same method. Most of those were relaxed by a learned potential and then loosely by DFT, which in a few left the potential's cell as it was.", "The formation energy leaves out zero-point energy, which matters with so much hydrogen.", "A label such as Fr1 counts that element's sites, in the structure's order.", "Nearly all the compounds of Fr from which the hull is built are copies of like elements' compounds, so a missing competing phase is likelier than usual.", "Francium has no stable isotope, so this crystal is radioactive.", "The gap in r²SCAN+rVV10 is typically 20 to 30% too narrow, by our tests."], "values": {"formation_energy_eV_per_atom": -0.925, "energy_above_hull_meV_per_atom": 0, "band_gap_eV": 3.82, "gap_is_direct": true, "least_direct_gap_eV": 3.82, "density_g_per_cm3": 5.3, "volume_Å3_per_atom": 26.73, "magnetic_order": "none", "formation_energy_with_spin_orbit_eV_per_atom": -0.927, "band_gap_with_spin_orbit_eV": 3.75, "least_direct_gap_with_spin_orbit_eV": 3.75, "dimensions_of_bonding": 3, "is_polar": false, "nearest_neighbours_Å": {"H–S": 1.35, "Fr–S": 3.7}, "neighbours": {"Fr1": "8 S (4 at 3.71 and 4 at 3.77 Å) [FrS₈ cube]", "Fr2": "8 S (4 at 3.70 and 4 at 3.80 Å) [FrS₈ cube]", "H": "1 S at 1.35 Å, facing 1 S at 2.70 Å (S–H···S 178°)", "S": "1 H at 1.35 Å and 8 Fr at 3.70 to 3.80 Å"}, "lowest_mixture_of_other_formulas": [{"formula": "Fr2S2", "space_group": "P6_3/mmc", "share_of_atoms": 0.667, "formation_energy_eV_per_atom": -1.078, "structure_is_by_analogy": true}, {"formula": "H2", "space_group": "I4/mmm", "share_of_atoms": 0.333, "formation_energy_eV_per_atom": -0.004, "structure_is_from": "the Materials Project"}], "energy_above_that_mixture_meV_per_atom": -205}, "structure": {"cell": {"a": 8.334, "c": 9.235}, "sites": [["Fr", "4d", 0, 0.5, 0.25], ["Fr", "4e", 0, 0, 0.2301], ["H", "8h", 0.2612, 0.4163, 0], ["S", "8h", 0.2538, 0.7398, 0]], "relaxed_in": "r²SCAN+rVV10", "before_relaxation": {"source": "a guess, made by putting other elements into another crystal's structure, with its cell estimated from like compounds, by learned potentials and a fit to DFT's volumes", "space_group": "I4/m", "cell": {"a": 8.499, "c": 9.333}, "sites": [["Fr", "4d", 0, 0.5, 0.25], ["Fr", "4e", 0, 0, 0.2358], ["H", "8h", 0.2564, 0.4065, 0], ["S", "8h", 0.2441, 0.7408, 0]]}}, "notes_on_the_results": {"notes": ["The formation energy is relative to bcc Fr (a calculated form, as the solid has never been made), H₂ molecules and orthorhombic S₈.", "Another structure of this formula, one built by analogy with a form of RbHS, in space group P2_1/m, lies 41 meV per atom above the crystal.", "The relaxed crystal is itself among the listed phases, one built by analogy with a form of CsHS.", "No moments survive from a start with parallel spins.", "The band gap is direct, at Γ."]}, "run_times": {"relaxation_and_ground_state": ["The learned potential PET-MAD, first guess at the structure, which DFT may not use (12 atoms): 10 s on 4 vCPUs (AMD EPYC).", "r²SCAN+rVV10 single point, 3 runs (12 atoms): from 24 s (3×3×3 k-mesh) to 74 s (3×3×3 k-mesh, spin-polarised) on 4 vCPUs (Intel Xeon), summing to 2.3 min.", "r²SCAN+rVV10 relaxation (12 atoms, 3×3×3 k-mesh, 5 steps): 88 s on 4 vCPUs (Intel Xeon).", "r²SCAN+rVV10 single point with band energies (12 atoms, 3×3×3 k-mesh, bands at 44 k-points): 6 s on 16 vCPUs (AMD EPYC).", "r²SCAN+rVV10 single point with band energies (12 atoms, 3×3×3 k-mesh, bands at 3 k-points): 31 s on 4 vCPUs (Intel Xeon).", "r²SCAN+rVV10+SOC single point with band energies (12 atoms, 3×3×3 k-mesh, bands at 9 k-points): 22 s on 16 vCPUs (AMD EPYC).", "Together these used 25 vCPU-minutes."]}}